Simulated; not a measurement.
{"fragment": "CH2CCHC(CH2)OH", "formula": "C5H6O", "face": "PtSi(011)", "about": "Part of a network of reactions for the thermal atomic layer deposition of PtSi on itself. The slab was cut from the crystal at rev-vdW-DF2's lattice (a = 5.657, b = 3.626, c = 5.967 Å), and is 8.2 Å thick, with its lowest 50% of atoms held and Si outermost. In rev-vdW-DF2 it had the lowest surface energy of 37 endings of 9 low-index faces that aren't polar, each in its smallest cell, at chemical potentials midway between those of the film's equilibria with its two neighbouring solids. In rev-vdW-DF2's tests of this slab with Cl, CO and an adatom, a finer k-mesh than the energies' moved an energy of adsorption by up to 0.02 eV (1.4%), and more held layers by 0.11 eV (9.7%), where the percentages are of those energies' mean size.", "method": "Plane-wave PAW DFT. rev-vdW-DF2 made the structures and vibrations, from starts that learned potentials proposed, and r²SCAN+rVV10, optB88-vdW and RPBE are single points on those structures. optB88-vdW is close kin to rev-vdW-DF2, so their agreement shows little, and RPBE has no dispersion, so it binds large fragments too weakly. A star marks what is adsorbed. Each fragment is alone in its cell on a clean face, where a film that grows is crowded and rough. Energies are electronic, with no zero-point energy unless they say so. The slab is Pt48Si48, with its lowest 48 atoms held, in a cell of 1.58 nm² by 25 Å, with a dipole correction. Its k-mesh is 2×2 shifted for structures and 2×2 shifted for energies, which are extrapolated from a Gaussian smearing of 0.2 eV. Each energy had a search for lower electronic states. rev-vdW-DF2's also tested for a magnet, and the other methods have spin only where it found one. Free molecules and solids were relaxed in rev-vdW-DF2 too, in cells and meshes of their own, and each method has one cutoff for them and the slab. Atoms count as bonded within 1.22 times the sum of their covalent radii plus 0.1 Å, and hollows of different stacking aren't told apart. Wavenumbers are with the slab held still, so by the reduced mass the stretch of a bond to one of its atoms is too low, by up to about half where that atom is much the lighter.", "search": "The learned potential PET-MAD relaxed 112 starts, which were made by docking it at random sites. It then tried 96 changes to the lowest. Another learned potential relaxed 144 more starts. DFT relaxed 5 of the proposed structures.", "known_errors": ["Against 9 binding energies of H, O and small molecules on Ru, Rh and Ir, derived from measurements, the mean absolute error was 0.33 eV (29% of the mean size) in rev-vdW-DF2, 0.49 (43%) in r²SCAN+rVV10, 0.33 (29%) in optB88-vdW and 0.29 (25%) in RPBE. In rev-vdW-DF2, all of them were too strong. RPBE's error is mostly that of NH₃ and two alkanes, which it binds too weakly or not at all. In rev-vdW-DF2, 7 differences between them of over 0.2 eV (0.61 on average) were 25% off, and 100% had the right sign. So rev-vdW-DF2 missed our pass mark (0.2 eV and 25%, with differences under 50% off and 85% right in sign). Trends between faces are barely tested. No measured case had a halogen, a precursor or a large ligand, or was on Mo or a compound.", "A random 75 early fragments were searched again, about three times as hard and from another seed. In rev-vdW-DF2 that found a state over 0.1 eV lower (3% of a mean formation energy) in 6 of them, by at most 0.8 eV. The larger ones among them had had about 50 to 65 starts on PET-MAD, where later ones have 112."], "first_starts_that_became_something_else_on_PET-MAD": {"CH2CCHCCH2* + OH*": 1, "cyclo[C(CH2)CH2C(OH)CH]*": 1}, "adsorption_energy_eV": {"reaction": "CH2CCHC(CH2)OH(g) → CH2CCHC(CH2)OH*", "rev-vdW-DF2": -3.01, "r²SCAN+rVV10": -3.46, "optB88-vdW": -3.03, "RPBE": -1.99, "range": "1.47 eV, 51% of their mean size (0.45 eV without RPBE)", "signs": "agree"}, "formation_energy_eV": {"reaction": "5 CH4(g) + H2O(g) → CH2CCHC(CH2)OH* + 8 H2(g)", "rev-vdW-DF2": 4.75, "r²SCAN+rVV10": 5.16, "optB88-vdW": 4.63, "RPBE": 6.32, "range": "1.69 eV, 32% of their mean size (0.53 eV without RPBE)", "signs": "agree"}, "desorption": {"about": "Whole, by detailed balance with an ideal gas, assuming that every collision sticks with no barrier, on 15 sites a nm². It may react sooner. The adsorbate's atoms vibrate harmonically on a rigid slab, with imaginary modes and those under 50 cm⁻¹ raised to that, which understates the entropy of what is loosely bound.", "°C": [200, 300, 400], "rev-vdW-DF2_zero_point_change_on_adsorbing_eV": 0.07, "free_energy_of_adsorption_at_10_Pa_eV": {"rev-vdW-DF2": [-1.54, -1.25, -0.96], "r²SCAN+rVV10": [-2.0, -1.7, -1.41], "optB88-vdW": [-1.57, -1.27, -0.98], "RPBE": [-0.52, -0.23, 0.06]}, "log10_rate_constant_per_s": {"rev-vdW-DF2": [-12.5, -7.1, -3.3], "r²SCAN+rVV10": [-17.3, -11.1, -6.7], "optB88-vdW": [-12.7, -7.3, -3.5], "RPBE": [-1.6, 1.9, 4.3], "range": [15.7, 13.0, 11.0], "range_without_RPBE": [4.8, 4.0, 3.4]}}, "in_rev-vdW-DF2": {"bonded": "C to 1 Si (×2)", "bonds_to_the_slab_Å": {"C4–Si(s)": [1.89], "C8–Si(s)": [1.93]}, "own_bonds_Å": {"C1–C4": 1.34, "C4–C5": 1.48, "C5–C7": 1.36, "C7–C8": 1.49, "C7–O11": 1.37}, "bader_charge_e": -1.15, "bader_charges_e": {"C1": -0.03, "C4": -0.66, "C5": -0.04, "C7": 0.5, "C8": -0.6, "O11": -1.08}, "work_function_eV": {"clean": 5.07, "with_it": 4.68}, "largest_move_of_a_slab_atom_Å": 0.07, "wavenumbers_cm-1": "43 56 90 132 170 247 280 380 407 441 448 506 592 627 685 740 763 845 933 974 1038 1084 1127 1175 1211 1354 1387 1402 1563 1604 2975 3013 3016 3038 3097 3589", "poses_and_their_eV_above_it_on_the_structures_mesh": [["C to 1 Si (×2)", 0.0], ["C to 1 Si (×2)", 0.02], ["C to 1 Si (×2); C to 1 Pt and 1 Si", 0.03], ["C to 1 Si (×2); C to 1 Pt and 1 Si", 0.12]], "structure_Å": "C1 0.00 0.00 2.70; H2 0.18 0.08 3.78; H3 -0.94 -0.46 2.39; C4 0.89 0.45 1.81; C5 2.20 1.04 2.15; H6 3.02 0.33 2.34; C7 2.49 2.37 2.17; C8 1.56 3.48 1.85; H9 1.87 4.41 2.35; H10 0.52 3.24 2.10; O11 3.76 2.83 2.40; H12 4.40 2.09 2.35; Si(s) 0.54 0.37 -0.05; Si(s) 1.71 3.69 -0.06"}, "run_times": ["a search for a fragment's poses with the learned potential PET-MAD (108 atoms): 653 s on 16 vCPUs (AMD EPYC).", "relaxations with a learned potential, and not DFT (108 atoms): 31 s on one shared H100.", "rev-vdW-DF2 relaxation of a slab, 6 runs (96 to 108 atoms): 43 to 1,830 s each on 16 vCPUs (AMD EPYC, Intel Xeon).", "rev-vdW-DF2 single point on a slab, with a search for lower electronic states, 3 runs (96 to 108 atoms): 25 to 295 s each on 16 vCPUs (AMD EPYC).", "r²SCAN+rVV10 single point on a slab, with a search for lower electronic states, 2 runs (96 to 108 atoms): 137 to 165 s each on 16 vCPUs (AMD EPYC).", "optB88-vdW single point on a slab, with a search for lower electronic states, 2 runs (96 to 108 atoms): 42 to 51 s each on 16 vCPUs (AMD EPYC).", "RPBE single point on a slab, with a search for lower electronic states, 2 runs (96 to 108 atoms): 25 to 30 s each on 16 vCPUs (AMD EPYC).", "rev-vdW-DF2 force constants of an adsorbate by finite differences in the DFT code, 2 runs (108 atoms): 631 to 781 s each on 16 vCPUs (AMD EPYC)."]}